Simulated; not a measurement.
{"fragment": "Si2H6", "formula": "Si2H6", "face": "Ni(111)", "about": "Part of a network of reactions for the thermal atomic layer deposition of Ni on itself. The slab was cut from the crystal at rev-vdW-DF2's lattice (a = 3.497 Å), and is 6.1 Å thick, with its lowest 50% of atoms held. It's a magnet in rev-vdW-DF2, with up to 0.7 μB on an atom, and the learned potentials that proposed its structures take no spin. In rev-vdW-DF2's tests of this slab with Cl, CO and an adatom, a finer k-mesh than the energies' moved an energy of adsorption by up to 0.01 eV (0.8%), a wider cell (where the site was the same) by 0.007 eV (0.4%), and more held layers by 0.01 eV (0.6%), where the percentages are of those energies' mean size. r²SCAN+rVV10 makes the clean slab a stronger magnet than rev-vdW-DF2 does (0.81 μB an atom against 0.65), and can stand apart on it: counted from CH₄ and H₂, it puts a C atom 0.48 eV higher, against at most 0.13 on the pure metals without spin.", "method": "Plane-wave PAW DFT. rev-vdW-DF2 made the structures and vibrations, from starts that learned potentials proposed, and r²SCAN+rVV10, optB88-vdW and RPBE are single points on those structures. optB88-vdW is close kin to rev-vdW-DF2, so their agreement shows little, and RPBE has no dispersion, so it binds large fragments too weakly. A star marks what is adsorbed. Each fragment is alone in its cell on a clean face, where a film that grows is crowded and rough. Energies are electronic, with no zero-point energy unless they say so. The slab is Ni64, with its lowest 32 atoms held, in a cell of 0.85 nm² by 25 Å, with a dipole correction. Its k-mesh is 2×2 shifted for structures and 3×3 shifted for energies, which are extrapolated from a Gaussian smearing of 0.2 eV. Each energy had a search for lower electronic states. rev-vdW-DF2's also tested for a magnet, and the other methods have spin only where it found one. Free molecules and solids were relaxed in rev-vdW-DF2 too, in cells and meshes of their own, and each method has one cutoff for them and the slab. Atoms count as bonded within 1.22 times the sum of their covalent radii plus 0.1 Å, and hollows of different stacking aren't told apart. Wavenumbers are with the slab held still, so by the reduced mass the stretch of a bond to one of its atoms is too low, by up to about half where that atom is much the lighter.", "search": "The learned potential PET-MAD relaxed 40 starts, which were made by bringing the free molecule down onto the face, so a form that lies behind a barrier isn't among them. Another learned potential relaxed 96 more starts. DFT relaxed 2 of the proposed structures.", "known_errors": ["Against 9 binding energies of H, O and small molecules on Ru, Rh and Ir, derived from measurements, the mean absolute error was 0.33 eV (29% of the mean size) in rev-vdW-DF2, 0.49 (43%) in r²SCAN+rVV10, 0.33 (29%) in optB88-vdW and 0.29 (25%) in RPBE. In rev-vdW-DF2, all of them were too strong. RPBE's error is mostly that of NH₃ and two alkanes, which it binds too weakly or not at all. In rev-vdW-DF2, 7 differences between them of over 0.2 eV (0.61 on average) were 25% off, and 100% had the right sign. So rev-vdW-DF2 missed our pass mark (0.2 eV and 25%, with differences under 50% off and 85% right in sign). Trends between faces are barely tested. No measured case had a halogen, a precursor or a large ligand, or was on Mo or a compound.", "A random 75 early fragments were searched again, about three times as hard and from another seed. In rev-vdW-DF2 that found a state over 0.1 eV lower (3% of a mean formation energy) in 6 of them, by at most 0.8 eV. The larger ones among them had had about 50 to 65 starts on PET-MAD, where later ones have 112."], "first_starts_that_became_something_else_on_PET-MAD": {"SiHSiH* + 4 H*": 17, "2 SiH* + 4 H*": 12, "SiH2* + SiH* + 3 H*": 4, "SiH3SiH2* + H*": 3, "others": 4}, "outcome": "No minimum was found in which it stays whole. In rev-vdW-DF2 the lowest of its starts relaxed to SiH2* + SiH* + 3 H*.", "run_times": ["a search for a fragment's poses with the learned potential PET-MAD (72 atoms): 174 s on 16 vCPUs (AMD EPYC).", "relaxations with a learned potential, and not DFT (72 atoms): 20 s on one shared H100.", "rev-vdW-DF2 relaxation of a slab, 3 runs (64 to 72 atoms): 78 to 1,067 s each on 16 vCPUs (AMD EPYC, Intel Xeon).", "rev-vdW-DF2 single point on a slab, with a search for lower electronic states, 2 runs (64 atoms): 123 to 237 s each on 16 vCPUs (AMD EPYC).", "r²SCAN+rVV10 single point on a slab, with a search for lower electronic states (64 atoms): 859 s on 16 vCPUs (AMD EPYC).", "optB88-vdW single point on a slab, with a search for lower electronic states (64 atoms): 463 s on 16 vCPUs (Intel Xeon).", "RPBE single point on a slab, with a search for lower electronic states (64 atoms): 187 s on 16 vCPUs (Intel Xeon)."]}